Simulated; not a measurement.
{"formula": "Ga3AlN4", "space_group": "P-43m", "property": "surface energy and band edges", "of": {"face": "(2 2 1)", "terminations": ["2 N, with 2 Ga at 0.38 Å beneath it as cut", "GaAl, with 2 N at 0.36 Å beneath it as cut"]}, "method": {"name": "r²SCAN on a slab", "program": "dft"}, "notes": ["The cut breaks 10.0 Ga–N (1.95 Å) and 3.3 Al–N (1.89 Å) bonds per nm², for the two new faces together.", "The slab's two sides differ, so its energy and stress are their means, and any pair of numbers is in the order of the terminations.", "The slab is bare and stoichiometric. A learned potential (PET-OMat) chose its cut.", "The remaining notes are on the crystal's structure and ground state.", "The gap in r²SCAN is typically 20 to 30% too narrow, by our tests."], "caution": "Some of these results are doubtful; see the notes after them.", "values": {"mean_surface_energy_J_per_m2": null, "ionisation_energy_eV": null, "electron_affinity_eV": null}, "structure": {"cell": {"a": 4.466}, "sites": [["Ga", "3c", 0, 0.5, 0.5], ["Al", "1a", 0, 0, 0], ["N", "4e", 0.2447, 0.2447, 0.2447]], "relaxed_in": "r²SCAN", "starting_structure": "a calculated one from the Open Quantum Materials Database", "slab": {"atoms": 88, "thickness_A": 16.4, "surface_cell": {"a": 6.32, "b": 9.99, "gamma": 71.6}}}, "ground_state": {"method": "r²SCAN", "program": "dft", "energy_above_hull_meV_per_atom": 12, "magnetic_order": "none"}, "notes_on_the_results": {"notes": ["As cut, the slab has an electric field inside, from a polar cut or from charge that passes between its sides, and it wasn't relaxed. Another termination of this face needn't have one. Such a field tilts a slab's levels, and makes its energy depend on its thickness. So its figures are unreliable, and none is given as a value.", "The remaining notes are on the crystal's structure and ground state.", "Another structure of this formula, one from the Materials Project in space group Pm, lies 8 meV per atom below the crystal."], "on_the_method": {"known_error": "None applies, since it gives no value."}}, "run_times": {"this_property": ["The learned potential PET-OMat, first guess at the structure, which DFT may not use (8 atoms): 11 s on 4 vCPUs (AMD EPYC).", "The learned potential PET-OMat, screening and relaxations of candidate slabs, 5 runs (at most 128 atoms): from 46 s (1 face) to 3.0 min (9 faces) on 16 vCPUs, summing to 8.5 min.", "r²SCAN single point, 17 runs: from 24 s (48 atoms, 20 k-points, cell with vacuum) to 6.0 min (120 atoms, 36 k-points, cell with vacuum) on 16 vCPUs (AMD EPYC), summing to 33 min.", "r²SCAN single point, 10 runs: from 6 s (8 atoms, 160 k-points) to 62 s (8 atoms, 2,106 k-points) on 4 vCPUs (AMD EPYC), summing to 4.4 min.", "r²SCAN relaxation in a fixed cell, 2 runs (12 k-points, cell with vacuum, 4 steps): 14 s (32 atoms) and 23 s (48 atoms) on 16 vCPUs (AMD EPYC).", "r²SCAN single point with band energies (48 atoms, 20 k-points, bands at 26 k-points, cell with vacuum): 48 s on 16 vCPUs (AMD EPYC).", "r²SCAN single point with band energies (8 atoms, 5×5×5 k-mesh, bands at 1 k-point): 6 s on 4 vCPUs (AMD EPYC).", "HSE06 single point (8 atoms, 5×5×5 k-mesh): 8 s on 16 vCPUs (AMD EPYC).", "HSE06 single point (32 atoms, 6 k-points, cell with vacuum): 2.6 min on 16 vCPUs (AMD EPYC).", "Together these used 13 vCPU-hours.", "These runs were for 8 cuts of its faces together."]}}